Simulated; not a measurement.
{"formula": "CsLiNbCl6", "space_group": "P-31c", "property": "band gap", "method": {"name": "HSE06, without phonons or spin–orbit coupling", "program": "dft", "known_error": "In our one test on a magnet of a 4d or 5d metal HSE06's gap was about 2 eV wider than the measured one, and in 44 magnetic insulators of 3d metals it missed by 0.7 eV on average."}, "notes": ["An atomic sphere holds only a third to three quarters of a 4d or 5d ion's spin.", "Coordinates of k are in the reciprocal axes of the conventional cell.", "The remaining notes are on the crystal's structure and ground state.", "r²SCAN+rVV10 can choose the wrong magnetic order, or give one to a crystal that really has none."], "caution": "The crystal's structure or ground state is in some doubt; see the notes after the results.", "structure": {"cell": {"a": 6.463, "c": 15.332}, "sites": [["Cs", "2b", 0, 0, 0], ["Li", "2c", "1/3", "2/3", 0.25], ["Nb", "2d", "2/3", "1/3", 0.25], ["Cl", "12i", 0.0116, 0.3771, 0.659]], "relaxed_in": "r²SCAN+rVV10", "starting_structure": "a calculated one from the Alexandria database"}, "values": {"band_gap_eV": 1.69, "gap_type": "direct", "valence_top_at": "M", "conduction_bottom_at": "M", "least_direct_gap_eV": 1.69, "sizes_of_the_largest_moments_within_atomic_spheres_μB": {"Nb": 0.65}}, "ground_state": {"method": "r²SCAN+rVV10", "program": "dft", "energy_above_hull_meV_per_atom": 68, "band_gap_eV": 0.5, "magnetic_order": "ferromagnetic", "kind_of_order_is_decided_in_this_method": false}, "notes_on_the_results": {"notes": ["Both edges belong to the majority spin.", "The valence bands are as high at a point near k = (0.33, 0.33, 0.33), to within 0.01 eV.", "The remaining notes are on the crystal's structure and ground state.", "The magnetic order is undecided, since the lowest states are too close to rank with confidence."]}, "run_times": {"this_property": ["HSE06 single point with band energies (18 atoms, 12 k-points, bands at 3 k-points, spin-polarised): 78 s on 16 vCPUs (Intel Xeon)."]}}